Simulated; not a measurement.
{"formula": "Tl3Sr2PaS6", "space_group": "C2/m", "property": "spin–orbit splittings at the band edges", "method": {"name": "r²SCAN with spin–orbit coupling", "program": "dft", "known_error": "In our tests on 11 semiconductors with no atom heavier than tellurium, r²SCAN's split-off energies were typically 5% under the measured ones (in Carrier and Wei, arXiv:cond-mat/0403409), while its gaps are usually too narrow, and its spin splittings have had only one test against measurement (Sakano et al., arXiv:1205.3005)."}, "notes": ["The bands, and so the gap, were made self-consistent with spin–orbit coupling, with no atom moved.", "The crystal has an inversion, which with time reversal keeps every level twofold, so no band's spins are split.", "Coordinates of k are in the reciprocal axes of the conventional cell.", "The remaining notes are on the crystal's structure and ground state.", "Few compounds of Pa have been made, so a missing competing phase is likelier than usual.", "The gap in r²SCAN+rVV10 is typically 20 to 30% too narrow, by our tests.", "With spin–orbit coupling a gap in r²SCAN+rVV10 is usually too narrow, so it needn't be nearer the real one than the gap without."], "structure": {"cell": {"a": 7.303, "b": 12.575, "c": 7.701, "beta": 107.99}, "sites": [["Tl", "2a", 0, 0, 0], ["Tl", "4g", 0, 0.3307, 0], ["Sr", "4h", 0, 0.1659, 0.5], ["Pa", "2d", 0, 0.5, 0.5], ["S", "4i", 0.2718, 0, 0.7153], ["S", "8j", 0.2182, 0.3504, 0.7048]], "relaxed_in": "r²SCAN+rVV10", "starting_structure": "a calculated one from the Alexandria database"}, "values": {"r²SCAN_gap_without_the_coupling_eV": 1.82, "r²SCAN_gap_with_the_coupling_eV": 1.7, "valence_top_at": "zone-boundary point k = (0, 0, 0.5)", "conduction_bottom_at": "Γ", "valence_spin_splitting_meV": 0, "valence_spin_splitting_coefficient_α_eV_Å": 0, "conduction_spin_splitting_meV": 0, "conduction_spin_splitting_coefficient_α_eV_Å": 0}, "ground_state": {"method": "r²SCAN+rVV10", "program": "dft", "energy_above_hull_meV_per_atom": 0, "magnetic_order": "none"}, "notes_on_the_results": {"notes": ["Without the coupling, neither edge is a threefold level that lies clear of the other bands, so no split-off energy is given."]}, "run_times": {"this_property": ["r²SCAN single point, 2 runs (12 atoms): 7 s (30 k-points) and 21 s (5×5×5 k-mesh) on 4 vCPUs (AMD EPYC).", "r²SCAN single point with band energies (12 atoms, 30 k-points, bands at 77 k-points): 10 s on 16 vCPUs (AMD EPYC).", "r²SCAN single point with band energies (12 atoms, 30 k-points, bands at 39 k-points): 14 s on 4 vCPUs (AMD EPYC).", "r²SCAN+SOC single point with band energies (12 atoms, 30 k-points, with a search for the band edges over many further k-points): 19 s on 16 vCPUs (AMD EPYC).", "Together these used 11 vCPU-minutes."]}}